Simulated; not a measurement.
{"formula": "AgFeF5", "space_group": "C2/c", "property": "band gap", "method": {"name": "HSE06, without phonons or spin–orbit coupling", "program": "dft", "known_error": "In our tests on 44 magnetic insulators of 3d metals, HSE06 missed the measured gap, mostly an edge of absorption, by 0.7 eV on average, and was usually too wide."}, "notes": ["The least direct gap is taken within one spin.", "HSE06's band edges were sought on its k-mesh, at points where the ground state's bands lie at or near their edges, and where its own levels pointed to a narrower gap. So a place that symmetry doesn't fix is usually taken from those bands, and is only rough.", "Excitations within a partly filled d shell can absorb light far below this gap.", "Coordinates of k are in the reciprocal axes of the conventional cell.", "The remaining notes are on the crystal's structure and ground state.", "r²SCAN+U can choose the wrong magnetic order, or give one to a crystal that really has none."], "structure": {"cell": {"a": 6.214, "b": 8.904, "c": 7.396, "beta": 100.06}, "sites": [["Ag", "4e", 0, 0.3774, 0.25], ["Fe", "4a", 0, 0, 0], ["F", "4e", 0, 0.9284, 0.25], ["F", "8f", 0.0548, 0.2003, 0.436], ["F", "8f", 0.1877, 0.4685, 0.9343]], "relaxed_in": "r²SCAN+U (U = 2.5 eV on Fe)", "starting_structure": "a calculated one from the Alexandria database"}, "values": {"band_gap_eV": 2.79, "gap_type": "indirect", "valence_top_at": "zone-boundary point k = (0.5, 0.5, 0)", "conduction_bottom_at": "near k = (0.05, 1, −0.4)", "least_direct_gap_eV": 2.85, "least_direct_gap_at": "zone-boundary point k = (0.5, 0.5, 0)", "sizes_of_the_largest_moments_within_atomic_spheres_μB": {"Fe": 4.06, "Ag": 0.61, "F": 0.14}}, "ground_state": {"method": "r²SCAN+U", "program": "dft", "energy_above_hull_meV_per_atom": 73, "band_gap_eV": 1.07, "magnetic_order": "ferrimagnetic"}, "notes_on_the_results": {"notes": ["Both edges belong to the majority spin.", "The remaining notes are on the crystal's structure and ground state.", "Another structure of this formula, one built by analogy with a form of AgCoF₅, in space group C2/c too but with its atoms arranged differently, lies 54 meV per atom below the crystal."]}, "run_times": {"this_property": ["HSE06 single point with band energies (14 atoms, 45 k-points, bands at 6 k-points, spin-polarised): 41 s on 16 vCPUs (AMD EPYC)."]}}